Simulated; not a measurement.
{"formula": "YbSe4Br6", "space_group": "P-1", "property": "relaxed structure and formation energy", "method": {"name": "r²SCAN+rVV10", "program": "dft", "known_error": "On crystals of molecules or chains in our tests, it missed measured formation enthalpies by 0.07 eV per atom and volumes by 3% on average. Its competing phases and elements may have used any of our builds. Put on one zero, their energies agreed within 0.13 meV per atom in nine of ten, but about one magnetic run in fifty ended in another state."}, "notes": ["The values with spin–orbit coupling rest on a further run, with no atom moved and the spins started along c. All the others leave it out.", "The hull is built from a list of measured and predicted phases of these elements, in the same method. Most of those were relaxed by a learned potential and then loosely by DFT, which in a few left the potential's cell as it was.", "The states at the Fermi level are averaged over about 0.1 eV.", "A label such as Se1 counts that element's sites, in the structure's order.", "The formation energy is relative to fcc Yb, trigonal Se and solid Br₂.", "Our list of phases has no other structure of this formula, so none was compared.", "r²SCAN binds trivalent Yb too weakly, by about 0.6 eV for each Yb atom beyond its usual error, and divalent YbCl₂ by 0.4, in our tests against measurement. It also puts Yb's filled 4f levels too high, which narrows the gap of a compound of divalent Yb or closes it.", "r²SCAN+rVV10 can give a metal moments that are too large, or that the real one lacks, and can choose the wrong order."], "caution": "Some of these results are doubtful; see the notes after them.", "structure": {"cell": {"a": 6.921, "b": 7.005, "c": 8.433, "alpha": 82.32, "beta": 53.41, "gamma": 88.8}, "sites": [["Yb", "1a", 0, 0, 0], ["Se", "2i", 0.0708, 0.5353, 0.6536], ["Se", "2i", 0.2468, 0.6337, 0.308], ["Br", "2i", 0.158, 0.1246, 0.2087], ["Br", "2i", 0.2647, 0.681, 0.9252], ["Br", "2i", 0.3827, 0.2151, 0.6337]], "relaxed_in": "r²SCAN+rVV10", "before_relaxation": {"source": "a calculated one from the Alexandria database", "space_group": "P-1", "cell": {"a": 6.763, "b": 7.483, "c": 8.139, "alpha": 80.92, "beta": 67.15, "gamma": 87.89}, "sites": [["Yb", "1a", 0, 0, 0], ["Se", "2i", 0.0872, 0.5312, 0.6768], ["Se", "2i", 0.2175, 0.619, 0.319], ["Br", "2i", 0.081, 0.1538, 0.2758], ["Br", "2i", 0.3217, 0.7293, 0.9708], ["Br", "2i", 0.3284, 0.2297, 0.6872]]}}, "values": {"formation_energy_eV_per_atom": -0.685, "energy_above_hull_meV_per_atom": 47, "cohesive_energy_eV_per_atom": 2.68, "band_gap_eV": 0.0, "states_at_fermi_level_per_eV_per_atom": 0.49, "unenhanced_sommerfeld_coefficient_mJ_per_K2_per_mol_of_atoms": 1.14, "density_g_per_cm3": 4.96, "volume_Å3_per_atom": 29.49, "magnetic_order": "ferrimagnetic", "kind_of_order_is_decided_in_this_method": false, "net_moment_μB_per_formula_unit": 0.0, "formation_energy_with_spin_orbit_eV_per_atom": -0.69, "band_gap_with_spin_orbit_eV": 0.0, "states_at_fermi_level_with_spin_orbit_per_eV_per_atom": 0.52, "dimensions_of_bonding": 1, "is_polar": false, "nearest_neighbours_Å": {"Se–Se": 2.34, "Yb–Br": 2.75}, "neighbours": {"Yb": "6 Br (2 at 2.75, 2 at 2.79 and 2 at 2.83 Å) [YbBr₆ octahedron]", "Se1": "2 Se at 2.34 and 2.39 Å (90° apart) and 3 Br (1 at 2.81 and 2 at 3.03 Å)", "Se2": "2 Se at 2.34 and 2.39 Å (90° apart) and 2 Br at 3.11 and 3.13 Å", "Br1": "1 Yb at 2.79 Å and 1 Se at 2.81 Å", "Br2": "1 Yb at 2.75 Å and 2 Se at 3.03 and 3.13 Å", "Br3": "1 Yb at 2.83 Å and 2 Se at 3.03 and 3.11 Å"}, "lowest_mixture_of_other_formulas": [{"formula": "YbBr3", "space_group": "R-3", "share_of_atoms": 0.364, "formation_energy_eV_per_atom": -1.869, "structure_is_by_analogy": true}, {"formula": "SeBr4", "space_group": "C2/c", "share_of_atoms": 0.341, "formation_energy_eV_per_atom": -0.154, "structure_is_by_analogy": true}, {"formula": "Se", "share_of_atoms": 0.295}], "energy_above_that_mixture_meV_per_atom": 47}, "notes_on_the_results": {"notes": ["DFT reaches this structure both by itself and after a learned potential has taken the relaxation's first steps. No distortion of lower symmetry was looked for, except any that an order of spins or orbitals brings, so the crystal may be unstable against one.", "The crystal's relaxation moved far from the starting structure.", "Through its 6 Br, Yb shares edges with 2 Se, and corners with 6 Se. Through its 3 Br, Se1 shares an edge with 1 Yb, and corners with 1 Yb and 2 Se (Se–Br–Se 45 to 110°). Through its 2 Br, Se2 shares corners with 2 Yb and 2 Se (Se–Br–Se 45 to 110°).", "The strongest bonds, judged by their lengths, form chains, and the shortest contact between those is Se–Br at 3.03 Å.", "The magnetic order is undecided, since the lowest states are too close to rank with confidence.", "Its Fermi level lies about 0.2 eV above a gap of about 0.4 eV, with 1 electron between them for every 11 atoms.", "With an open 4f shell on Yb, the crystal may really have a gap: in our tests r²SCAN left none in NaYbS₂, to which HSE06 gave 2.2 eV."]}, "run_times": {"relaxation_and_ground_state": ["The learned potential PET-MAD, first guess at the structure, which DFT may not use (11 atoms): 10 s on 4 vCPUs (AMD EPYC).", "r²SCAN+rVV10 single point, 21 runs: from 7 s (11 atoms, 60 k-points, light settings) to 71 s (44 atoms, 16 k-points, spin-polarised, light settings) on 16 vCPUs, summing to 9.3 min.", "r²SCAN+rVV10 relaxation, 7 runs (spin-polarised): from 25 s (11 atoms, 48 k-points, 2 steps) to 2.5 min (22 atoms, 168 k-points, 2 steps) on 16 vCPUs (Intel Xeon), summing to 10 min.", "r²SCAN+rVV10 single point with band energies, 3 runs (11 atoms, 336 k-points, spin-polarised): from 1.7 min (bands at 45 k-points) to 2.6 min (bands at 30 k-points) on 16 vCPUs (Intel Xeon), summing to 6.8 min.", "r²SCAN+rVV10 single point with density of states (11 atoms, 60 k-points, 480-point k-mesh for the density of states, spin-polarised): 53 s on 16 vCPUs (Intel Xeon).", "r²SCAN+rVV10+SOC single point with density of states (11 atoms, 60 k-points, 480-point k-mesh for the density of states): 2.6 min on 16 vCPUs (Intel Xeon).", "Together these used 8.0 vCPU-hours."]}}